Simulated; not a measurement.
{"formula": "NiSn(BO3)2", "space_group": "R-3", "property": "dielectric response", "method": {"name": "r²SCAN+U (U = 2.4 eV on Ni) finite displacements for the vibrations and the Born charges, by forces and Berry phases, and HSE06 perturbation theory for the electronic permittivity, at 0 K, in its magnetic order", "program": "dft", "known_error": "In our tests of this method on magnetic insulators in which HSE06 gave a value, most of them with a U, the electronic permittivity was typically 5% from the measured one (12 crystals, whose mean errors reached 10%), and the static one typically 7% (15, many measured at room temperature, whose mean errors reached 21%)."}, "notes": ["Perturbation theory here doesn't take r²SCAN with spin, so the electronic permittivity is HSE06's, on the same structure.", "The indices and the reflectance, at normal incidence, hold well below the gap and above the vibrations, and the polarisability is by Clausius and Mossotti's relation. A single permittivity is a mean over directions, and the single index and the reflectance follow from the mean electronic permittivity. The principal indices are listed lowest first, and the birefringence is their spread.", "Tensors have x along a and y in the plane of a and b, and a Born tensor is that of the atom at its site's listed position, with a row for each direction of the field.", "The listed frequencies are harmonic, at Γ and transverse, with each degenerate set given once. Stability away from Γ wasn't calculated.", "The values leave out spin–orbit coupling.", "The remaining notes are on the crystal's structure and ground state.", "In our tests on oxides of divalent Mn or Ni, the gap in r²SCAN with a U was mostly too narrow, by up to 1.8 eV.", "r²SCAN+U can choose the wrong magnetic order, or give one to a crystal that really has none."], "caution": "The crystal's structure or ground state is in some doubt; see the notes after the results.", "values": {"static_permittivity": 7.95, "electronic_permittivity": 3.44, "ionic_permittivity": 4.51, "refractive_index": 1.86, "principal_refractive_indices": [1.783, 1.89, 1.89], "birefringence": 0.107, "reflectance_below_the_gap": 0.09, "electronic_polarisability_Å3_per_formula_unit": 10.1, "static_permittivity_tensor": [[8.13, 0, 0], [0, 8.13, 0], [0, 0, 7.59]], "electronic_permittivity_tensor": [[3.57, 0, 0], [0, 3.57, 0], [0, 0, 3.18]], "born_charges_e": [{"site": "Ni", "mean": 2.26, "tensor": [[2.19, 0.03, 0], [-0.03, 2.19, 0], [0, 0, 2.4]]}, {"site": "Sn", "mean": 4.26, "tensor": [[4.35, 0.16, 0], [-0.16, 4.35, 0], [0, 0, 4.08]]}, {"site": "B", "mean": 2.25, "tensor": [[2.93, -0.24, 0], [0.24, 2.93, 0], [0, 0, 0.89]]}, {"site": "O", "mean": -1.84, "tensor": [[-1.89, 0.51, 0.36], [0.42, -2.24, 0.14], [0.3, 0.09, -1.38]]}], "infrared_active_frequencies_cm-1": [205, 228, 252, 267, 383, 442, 682, 711, 953, 1245], "permittivity_that_each_adds": [0.44, 1.03, 0.74, 0.09, 1.13, 0.13, 0.11, 0.21, 0.0, 0.61], "other_optical_frequencies_cm-1": [265, 345, 400, 490, 658, 740, 940, 1248], "highest_polar_longitudinal_frequency_cm-1": 1406}, "structure": {"cell": {"a": 4.707, "c": 14.809}, "sites": [["Ni", "3a", 0, 0, 0], ["Sn", "3b", 0, 0, 0.5], ["B", "6c", 0, 0, 0.2495], ["O", "18f", -0.0016, 0.2915, 0.7509]], "relaxed_in": "r²SCAN+U (U = 2.4 eV on Ni)", "starting_structure": "a calculated one from the Open Quantum Materials Database"}, "ground_state": {"method": "r²SCAN+U", "program": "dft", "energy_above_hull_meV_per_atom": 0, "magnetic_order": "ferromagnetic", "kind_of_order_is_decided_in_this_method": false}, "notes_on_the_results": {"notes": ["Of the 4.51 that the ions add to the mean permittivity, 1.13 comes from the vibration at 383 cm⁻¹ (kinetic energy 65% O and 18% Sn), 1.03 from that at 228 cm⁻¹ (49% O and 45% Ni) and 0.74 from that at 252 cm⁻¹ (55% O and 39% Ni). The lowest vibration that adds 0.1 or more is at 205 cm⁻¹ (35% Sn, 34% Ni and 30% O), and adds 0.44. The polar vibrations' mean frequency, weighted by what each adds and taken over inverse squares, is 292 cm⁻¹.", "The lowest optical vibration's kinetic energy is 35% Sn, 34% Ni and 30% O, and the highest one's 76% B and 24% O.", "The structure's symmetry forbids piezoelectricity.", "For comparison, the crystal was relaxed again and calculated wholly in PBEsol, with a U of 6.2 eV on Ni. Its volume there is 0.1% larger. Its gap on the k-mesh is then 3.37 eV. That gives a mean electronic permittivity of 3.85 and a static one of 8.64, with the lowest vibration at 197 cm⁻¹. That relaxation, and any run in PBEsol with phonons or Berry phases, count in this record's times, but not in its values.", "The remaining notes are on the crystal's structure and ground state.", "The magnetic order is undecided, since the lowest states are too close to rank with confidence.", "The gap depends on the order: in r²SCAN+U and on the same k-points, another state, with opposed spins and no net moment, has a gap that is 0.15 eV wider."]}, "run_times": {"this_property": ["r²SCAN+U finite-difference Γ-point phonons with their ground state (10 atoms, 100 k-points, spin-polarised): 43 s on 16 vCPUs (AMD EPYC).", "r²SCAN+U single point with Berry-phase polarisation, 11 runs (10 atoms, 5×5×5 k-mesh, spin-polarised): 9 to 26 s each on 4 vCPUs (AMD EPYC), summing to 4.0 min.", "HSE06 single point (10 atoms, 25 k-points, spin-polarised): 10 s on 16 vCPUs (AMD EPYC).", "HSE06 DFPT permittivity and Born charges with their ground state (10 atoms, 25 k-points, further k-points of its own for the field's response, spin-polarised): 49 s on 16 vCPUs (AMD EPYC).", "PBEsol+U single point, 2 runs (10 atoms, spin-polarised): 7 s (100 k-points) and 16 s (448 k-points) on 4 vCPUs (AMD EPYC).", "PBEsol+U relaxation (10 atoms, 100 k-points, spin-polarised, 6 steps): 11 s on 4 vCPUs (AMD EPYC).", "PBEsol+U single point with band energies (10 atoms, 448 k-points, bands at 139 k-points, spin-polarised): 8 s on 16 vCPUs (AMD EPYC).", "PBEsol+U single point with band energies (10 atoms, 448 k-points, bands at 31 k-points, spin-polarised): 16 s on 4 vCPUs (AMD EPYC).", "PBEsol+U DFPT Γ-point phonons, permittivity and Born charges with their ground state (10 atoms, 100 k-points, further k-points of its own for the field's response, spin-polarised): 23 s on 16 vCPUs (AMD EPYC).", "Together these used 55 vCPU-minutes."]}}